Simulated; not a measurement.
{"formula": "Li2ScInS4", "space_group": "P2/m", "property": "effective masses", "method": {"name": "r²SCAN without spin–orbit coupling or phonons, as the bare bands' conductivity masses, averaged over each edge's carriers at 300 K", "program": "The DFT code and BoltzTraP2 26.3.1", "known_error": "In our tests against HSE06 with spin–orbit coupling, r²SCAN's mean masses were 8% off for the electrons of 12 semiconductors and 13% off for the holes of nine, which were mostly too light."}, "notes": ["A carrier's mass is the harmonic mean over directions.", "The distance to the next band is the least at one k-point, among the states within 0.1 eV of the edge.", "Coordinates of k are in the reciprocal axes of the conventional cell.", "The remaining notes are on the crystal's structure and ground state.", "The gap in r²SCAN is typically 20 to 30% too narrow, by our tests."], "caution": "Some of these results are doubtful; see the notes after them.", "structure": {"cell": {"a": 6.454, "b": 3.719, "c": 6.512, "beta": 109.51}, "sites": [["Li", "1a", 0, 0, 0], ["Li", "1e", 0.5, 0.5, 0], ["Sc", "1f", 0, 0.5, 0.5], ["In", "1g", 0.5, 0, 0.5], ["S", "2m", 0.2409, 0, 0.7419], ["S", "2n", 0.2515, 0.5, 0.2583]], "relaxed_in": "r²SCAN", "starting_structure": "a calculated one from the Alexandria database"}, "values": {"electron_mass_mₑ": 0.51, "electron_masses_by_direction_mₑ": {"at 2° from a": 0.26, "along b": 0.54, "at 2° from the normal to the ab plane": 10}, "electron_density_of_states_mass_mₑ": 1.0, "effective_density_of_conduction_states_at_300_K_per_cm3": 2.5e+19, "conduction_bottom_at": "zone-boundary point k = (0.5, 0.5, −0.5)", "distance_to_the_next_conduction_band_eV": 0.99, "hole_mass_mₑ": 0.99, "hole_masses_by_direction_mₑ": {"along b": 0.67, "at 9° from c": 1.1, "at 9° from the normal to the bc plane": 1.5}, "hole_density_of_states_mass_mₑ": 4.3, "effective_density_of_valence_states_at_300_K_per_cm3": 2.2e+20, "valence_top_at": "near k = (0.2, 0, 0.12)", "distance_to_the_next_valence_band_eV": 0.0}, "ground_state": {"method": "r²SCAN", "program": "dft", "energy_above_hull_meV_per_atom": 38, "magnetic_order": "none"}, "notes_on_the_results": {"notes": ["HSE06 puts the valence top at zone-boundary point k = (0.5, 0, 0), so the holes' masses may differ from these.", "A check of the slopes at some points suggests that the interpolation makes the holes about 8% too light."]}, "run_times": {"this_property": ["r²SCAN single point with band energies, 2 runs (8 atoms, 54 k-points): 3 s (bands at 1 k-point) and 7 s (bands at 104 k-points) on 4 vCPUs (Intel Xeon).", "r²SCAN single point with band energies, 4 runs (8 atoms, 54 k-points): from 5 s to 9 s (both of those: bands at 320 k-points) on 16 vCPUs, summing to 28 s.", "BoltzTraP2, band interpolation and Boltzmann transport (8 atoms, 6 bands, 602 irreducible k-points): 9 s on 4 vCPUs (Intel Xeon).", "Together these used 8.7 vCPU-minutes."]}}